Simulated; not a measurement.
{"material": "amorphous Zn₅₆Ga₄₄ oxide", "family": "amorphous oxide semiconductors", "design": {"base": "Zn", "second": "Ga", "second_percent": 44, "third": null, "third_percent": 0, "fourth": null, "fourth_percent": 0}, "nominal_atomic_percent": {"Ga": 19.82, "O": 54.95, "Zn": 25.23}, "method": "One cell of this glass, which learned potentials quenched from the melt and DFT then relaxed. One cell's values scatter about the glass's. Springs kept the hot anions from pairing. So fast a quench leaves more disorder than a real glass has, and the composition may really crystallise or unmix. VASP then calculated the cells in r²SCAN+rVV10 at one k-point, without spin. A cell counts as relaxed if no force is over 0.15 eV/Å. A learned potential proposes how the ions follow a strain or a field, and directions in which it slides are pinned. That can leave one cell's modulus a fifth too high. The moduli are Voigt's averages, an upper bound. Neighbours are counted within 1.32 times the cation's usual distance to its three nearest anions, and their means are over the cations. The mean bond length averages each kind of bond's median. The formation energy is from the elements' crystals and molecules, whose runs had their own cutoff and k-meshes, with no correction. The electrons' responses are plain r²SCAN's. ε∞ is from our DFT code, by perturbation theory on a 3×3×3 mesh, with the cells as VASP had relaxed them. The ions' part of κ is VASP's, with Born charges from a finite field at one k-point. The spectrum is VASP's, of independent electrons on a 3×3×3 mesh, with the empty bands raised by HSE06's shift. Tauc's line is fitted where α is 30,000 to 200,000 per cm, and no gap is given where it ends well below the cells' lowest transitions. The index is at 633 nm, from our DFT code's ε∞, with that spectrum's dispersion.", "check_against_measurements": {"summary": "Against measurements on dense films and bulk glasses of oxides and oxynitrides, this method's mean error, and its root-mean-square error in a change, were: density 1% low and 5% (45 cases); Young's modulus 18% low and 21% (29 cases); index 1% high and 3% (34 cases); dielectric constant κ 3% low and 37% (76 cases); Tauc gap 13% low and 23% (31 cases, and 1 with no value). Over amorphous materials of all sorts, they were 1% high and 2% for 50 bond lengths, and 1% high and 13% for 53 coordination numbers. No formation energy or thermal conductivity was compared. Those cases had ε∞ from VASP's finite field at one k-point, so the index and κ with our DFT code's ε∞ haven't been compared with measurements.", "properties": {"density": {"bar": "met", "least_change_taken_as_resolved": "12%"}, "Young's modulus": {"bar": "missed, with an error in a change of 21% (23% among films), against a bar of 11% and 64% for predicting no change", "least_change_taken_as_resolved": "26%"}, "refractive index": {"bar": "missed, with an error in a change of 4.1% among films, against a bar of 3.5% and 19% for predicting no change", "least_change_taken_as_resolved": "7%"}, "dielectric constant κ": {"bar": "missed, with an error in a change of 37% (45% among films), against a bar of 15% and 90% for predicting no change", "least_change_taken_as_resolved": "57%"}, "mean bond length": {"bar": "missed, with an error in a change of 2.7% among films, against a bar of 2% and 22% for predicting no change", "least_change_taken_as_resolved": "4%"}, "mean coordination number": {"bar": "missed, with an error in a change of 13% (15% among films), against a bar of 10% and 69% for predicting no change", "least_change_taken_as_resolved": "17%"}}}, "atoms_in_the_cell": {"Ga": 20, "O": 55, "Zn": 25}, "density_g_per_cm3": 5.25, "youngs_modulus_gpa": 89.127, "mean_coordination": 4.244, "mean_bond_length_angstrom": 1.93, "formation_energy_ev_per_atom": -1.761, "static_dielectric_constant": 12.202, "refractive_index": 1.988, "bulk_modulus_gpa": 80.654, "shear_modulus_gpa": 33.867, "electronic_dielectric_constant": 3.788, "hse06_gap_between_levels_at_gamma_ev": 2.864, "failures": [], "structure_from_the_learned_potential": {"cubic_cell_side_angstrom": 10.808, "positions_angstrom": {"Ga": [[8.05, 1.383, 6.507], [4.56, 5.461, 2.403], [1.732, 6.06, 1.496], [1.228, 1.056, 1.221], [6.181, 8.928, 10.646], [0.445, 3.508, 2.669], [4.012, 10.718, 6.544], [3.167, 10.342, 3.374], [5.832, 5.584, 5.607], [0.098, 2.018, 5.167], [8.066, 3.536, 4.019], [8.596, 8.138, 1.748], [6.78, 8.936, 5.945], [0.901, 4.013, 7.557], [4.196, 0.561, 0.67], [0.611, 7.155, 6.268], [9.081, 10.624, 10.388], [3.479, 2.489, 2.989], [6.262, 3.748, 7.821], [10.583, 1.406, 8.189]], "O": [[2.69, 1.445, 10.807], [4.206, 8.831, 3.248], [10.741, 0.278, 4.673], [4.49, 9.628, 0.19], [5.58, 10.371, 5.648], [7.651, 3.303, 2.255], [7.812, 8.259, 7.33], [6.806, 8.367, 1.457], [0.219, 2.846, 0.92], [7.346, 8.338, 4.301], [8.412, 1.578, 0.012], [5.672, 1.626, 0.282], [1.432, 3.087, 6.033], [0.881, 5.871, 7.577], [4.55, 5.862, 4.15], [5.312, 7.416, 6.172], [4.075, 1.536, 7.409], [7.089, 2.116, 7.935], [1.868, 7.923, 5.079], [9.768, 2.08, 6.65], [0.876, 5.631, 10.693], [4.782, 4.28, 6.633], [8.62, 4.964, 10.436], [0.366, 8.82, 7.145], [5.945, 7.528, 9.464], [8.251, 10.445, 5.96], [5.882, 5.353, 1.101], [4.275, 0.825, 2.515], [7.14, 0.197, 3.084], [2.086, 10.276, 1.874], [7.299, 10.183, 10.013], [10.714, 0.039, 0.395], [7.095, 5.241, 7.183], [9.429, 8.293, 0.038], [10.636, 3.142, 8.902], [9.728, 9.124, 2.796], [7.285, 5.155, 4.466], [1.662, 2.053, 2.901], [9.415, 0.086, 8.594], [3.499, 9.414, 7.706], [3.541, 6.476, 8.938], [1.248, 7.746, 1.964], [10.151, 6.903, 5.007], [1.344, 5.021, 2.889], [1.39, 0.623, 8.07], [9.979, 3.175, 3.975], [3.889, 3.798, 1.802], [2.347, 3.632, 8.745], [2.777, 10.79, 5.109], [5.359, 4.164, 9.399], [1.701, 8.499, 10.117], [7.307, 2.308, 5.124], [8.932, 6.388, 2.239], [3.526, 6.535, 1.194], [4.448, 2.476, 4.496]], "Zn": [[9.32, 9.396, 7.338], [3.032, 8.559, 1.015], [5.315, 3.512, 0.428], [1.128, 9.866, 5.584], [6.829, 1.216, 9.576], [5.9, 1.136, 4.362], [6.105, 9.242, 3.066], [0.259, 7.768, 3.569], [2.844, 1.65, 8.853], [4.884, 6.16, 10.407], [1.729, 9.592, 8.558], [3.467, 2.829, 6.064], [9.318, 3.218, 10.54], [4.511, 7.841, 7.947], [7.759, 5.081, 1.416], [9.805, 6.385, 10.735], [1.669, 6.776, 9.256], [7.333, 1.48, 1.672], [8.889, 10.326, 4.051], [7.262, 6.744, 8.268], [8.415, 6.697, 4.241], [3.77, 7.588, 4.72], [1.258, 3.706, 10.349], [0.391, 9.017, 0.768], [3.815, 4.746, 8.254]]}}, "structure_relaxed_by_dft": {"cubic_cell_side_angstrom": 10.733, "positions_angstrom": {"Ga": [[8.009, 1.314, 6.445], [4.538, 5.416, 2.394], [1.749, 6.022, 1.486], [1.157, 1.133, 1.239], [6.11, 8.824, 10.571], [0.399, 3.573, 2.663], [4.046, 10.643, 6.527], [3.099, 10.28, 3.393], [5.82, 5.553, 5.581], [0.138, 1.992, 5.091], [8.008, 3.495, 3.957], [8.515, 8.125, 1.744], [6.782, 8.783, 5.948], [0.858, 3.978, 7.494], [4.116, 0.547, 0.695], [0.614, 7.098, 6.237], [8.986, 10.514, 10.31], [3.426, 2.499, 3.0], [6.17, 3.67, 7.714], [10.505, 1.367, 8.136]], "O": [[2.637, 1.497, 0.023], [4.132, 8.765, 3.2], [10.672, 0.244, 4.625], [4.427, 9.549, 0.18], [5.576, 10.252, 5.582], [7.673, 3.293, 2.161], [7.81, 7.992, 7.321], [6.715, 8.244, 1.47], [0.142, 2.912, 0.929], [7.323, 8.249, 4.251], [8.327, 1.629, 10.639], [5.597, 1.595, 0.29], [1.442, 3.076, 5.973], [0.851, 5.826, 7.551], [4.509, 5.813, 4.137], [5.291, 7.375, 6.114], [4.121, 1.544, 7.394], [7.021, 2.05, 7.84], [1.86, 7.899, 5.055], [9.719, 2.046, 6.582], [0.844, 5.608, 10.629], [4.709, 4.268, 6.566], [8.458, 5.17, 10.084], [0.389, 8.731, 7.161], [5.975, 7.405, 9.4], [8.211, 10.277, 5.96], [5.846, 5.259, 1.087], [4.238, 0.827, 2.543], [7.128, 0.169, 3.003], [2.04, 10.271, 1.874], [7.19, 10.115, 9.949], [10.597, 0.116, 0.413], [7.065, 5.149, 7.107], [9.328, 8.397, 0.028], [10.524, 3.119, 8.843], [9.7, 9.039, 2.789], [7.223, 5.122, 4.357], [1.591, 2.088, 2.949], [9.339, 0.043, 8.519], [3.539, 9.347, 7.701], [3.503, 6.469, 8.871], [1.287, 7.717, 1.958], [10.102, 6.793, 4.961], [1.344, 5.057, 2.936], [1.41, 0.62, 7.981], [9.897, 3.19, 3.979], [3.775, 3.789, 1.765], [2.313, 3.609, 8.682], [2.76, 0.037, 5.13], [5.295, 4.118, 9.312], [1.662, 8.467, 10.1], [7.269, 2.24, 5.046], [8.975, 6.333, 2.055], [3.536, 6.488, 1.162], [4.458, 2.507, 4.466]], "Zn": [[9.245, 9.211, 7.376], [3.028, 8.488, 1.06], [5.191, 3.458, 0.399], [1.12, 9.835, 5.648], [6.708, 1.192, 9.477], [5.85, 1.098, 4.279], [6.035, 9.166, 3.067], [0.315, 7.703, 3.565], [2.849, 1.656, 8.804], [4.858, 6.086, 10.314], [1.774, 9.54, 8.552], [3.433, 2.793, 6.022], [9.121, 3.326, 10.299], [4.598, 7.785, 7.926], [7.711, 5.065, 1.322], [9.77, 6.434, 0.003], [1.637, 6.772, 9.194], [7.312, 1.467, 1.596], [8.831, 10.237, 4.039], [7.486, 6.439, 8.464], [8.388, 6.626, 4.203], [3.752, 7.537, 4.708], [1.24, 3.678, 10.287], [0.4, 9.05, 0.858], [3.75, 4.754, 8.169]]}}, "run_times": ["r²SCAN response to a field in our DFT code, 4 runs (100 to 102 atoms): 26 to 30 s each on one H100."]}